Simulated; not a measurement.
{"formula": "SiC", "space_group": "P3m1", "property": "Pockels effect", "method": {"name": "r²SCAN perturbation theory for χ⁽²⁾, the Raman tensors, the Born charges and the vibrations at Γ, in a clamped cell at 0 K and at low optical frequency", "program": "Our DFT code for the response and the vibrations for the crystal's structure, with our own scripts for combining those by Veithen, Gonze and Ghosez's formula", "known_error": "In our tests on ten bulk crystals with gaps over 1.5 eV in r²SCAN, a main entry was typically 16% from the measured one and 0.6 to 1.3 times it, but three or four times off against films of AlN and GaN, and other entries were rougher."}, "notes": ["r is in Voigt's notation, with x along a and z along c. Symmetry gives the entries that aren't listed, and all change sign in the inverted crystal.", "Each largest value is over all polarisations of the light and directions of the field. The field's sense, which isn't given, is the one that makes r positive, and its parts' signs follow that.", "A field E changes the refractive index n by −n³rE/2.", "The remaining notes are on the crystal's structure and ground state.", "The gap in r²SCAN is typically 20 to 30% too narrow, by our tests."], "caution": "The crystal's structure or ground state is in some doubt; see the notes after the results.", "values": {"largest_r_pm_per_V": 0.34, "largest_n3r_pm_per_V": 5.93, "largest_n3r_over_the_permittivity_along_the_field_pm_per_V": 0.58, "of_the_largest_r": {"light_polarised": "along c", "field": "along c", "electrons_part_pm_per_V": 0.99, "ions_part_pm_per_V": -0.65, "clamped_permittivity_along_the_field": 10.2, "vibrations_that_give_most": [{"frequency_cm-1": 789, "part_pm_per_V": -0.65, "kinetic_energy": "70% on C and 30% on Si"}]}, "r_pm_per_V": {"r33": -0.34, "r13": 0.3, "r51": 0.29, "r22": 0.0}, "electrons_parts_pm_per_V": {"r33": -0.99, "r13": 0.55, "r51": 0.53, "r22": 0.0}, "ions_parts_pm_per_V": {"r33": 0.65, "r13": -0.25, "r51": -0.24, "r22": 0.0}, "refractive_indices_for_light_polarised": {"across c": 2.562, "along c": 2.596}}, "measured": ["Measured on SiC (6-layer polytype, P63mc): refractive index 2.65 (at 589.3 nm, in the basal plane).", "Measured on SiC (α, P63mc): refractive index 2.667 (single crystal, at 671 nm, along c).", "Measured on SiC (phase not stated): refractive index 2.68 (at 496 nm, in the basal plane).", "Measured on SiC (phase not stated): refractive index 2.691 (at 589 nm, along c).", "Measured on SiC (6H, P63mc): refractive index 2.648 (at 589.5 nm, in the basal plane, 300 K).", "Measured on SiC (α): refractive index 2.691 (at 589 nm, along c, mean for alpha-type)."], "structure": {"cell": {"a": 3.079, "c": 35.243}, "sites": [["Si", "1a", 0, 0, 0], ["Si", "1a", 0, 0, 0.143], ["Si", "1a", 0, 0, 0.3572], ["Si", "1a", 0, 0, 0.5714], ["Si", "1a", 0, 0, 0.7143], ["Si", "1b", "1/3", "2/3", 0.0715], ["Si", "1b", "1/3", "2/3", 0.2857], ["Si", "1b", "1/3", "2/3", 0.4286], ["Si", "1b", "1/3", "2/3", 0.6429], ["Si", "1b", "1/3", "2/3", 0.8572], ["Si", "1c", "2/3", "1/3", 0.2143], ["Si", "1c", "2/3", "1/3", 0.5], ["Si", "1c", "2/3", "1/3", 0.7857], ["Si", "1c", "2/3", "1/3", 0.9286], ["C", "1a", 0, 0, 0.0536], ["C", "1a", 0, 0, 0.1965], ["C", "1a", 0, 0, 0.4109], ["C", "1a", 0, 0, 0.6249], ["C", "1a", 0, 0, 0.7679], ["C", "1b", "1/3", "2/3", 0.1252], ["C", "1b", "1/3", "2/3", 0.3392], ["C", "1b", "1/3", "2/3", 0.4822], ["C", "1b", "1/3", "2/3", 0.6966], ["C", "1b", "1/3", "2/3", 0.9109], ["C", "1c", "2/3", "1/3", 0.2679], ["C", "1c", "2/3", "1/3", 0.5536], ["C", "1c", "2/3", "1/3", 0.8392], ["C", "1c", "2/3", "1/3", 0.9822]], "relaxed_in": "r²SCAN", "starting_structure": "a measured one from the Crystallography Open Database"}, "ground_state": {"method": "r²SCAN", "program": "our DFT code", "energy_above_hull_meV_per_atom": 0, "magnetic_order": "none"}, "notes_on_the_results": {"notes": ["The electrons' response keeps r²SCAN's own gap, which is about 2.5 eV on its k-mesh, though a mesh can miss the band edges. The cell is clamped, as above its acoustic resonances, so the part that a piezoelectric strain adds is left out.", "The product n³r is largest for about the same light and field as r.", "The ratio of n³r to the clamped permittivity along the field is largest for about the same light and field as r.", "The structure was relaxed with older ones.", "The remaining notes are on the crystal's structure and ground state.", "Another structure of this formula is level with the crystal within the error of its estimate. The estimate rests on a stored DFT result in VASP's r²SCAN, shifted by a fit to the scale of our DFT code's r²SCAN. Only the shift depends on a structure that a learned potential relaxed."]}, "run_times": {"this_property": ["Our DFT code, r²SCAN DFPT Γ-point phonons, permittivity and Born charges with their ground state (28 atoms, 64 k-points, further k-points of its own for the field's response): 1.9 min on 16 vCPUs (Intel Xeon).", "Our DFT code, r²SCAN DFPT Raman tensors and χ⁽²⁾ with their ground state (28 atoms, 25 k-points, further k-points of its own for the field's response): 9.3 min on 16 vCPUs (Intel Xeon).", "Together these used 3.0 vCPU-hours."]}}